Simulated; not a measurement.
{"formula": "Mg6HfS8", "space_group": "Fm-3m", "property": "spin–orbit splittings at the band edges", "method": {"name": "r²SCAN with spin–orbit coupling", "program": "dft", "known_error": "In our tests on 11 semiconductors with no atom heavier than tellurium, r²SCAN's split-off energies were typically 5% under the measured ones (in Carrier and Wei, arXiv:cond-mat/0403409), while its gaps are usually too narrow, and its spin splittings have had only one test against measurement (Sakano et al., arXiv:1205.3005)."}, "notes": ["The bands, and so the gap, were made self-consistent with spin–orbit coupling, with no atom moved.", "The crystal has an inversion, which with time reversal keeps every level twofold, so no band's spins are split.", "The remaining notes are on the crystal's structure and ground state.", "The gap in r²SCAN is typically 20 to 30% too narrow, by our tests."], "values": {"r²SCAN_gap_without_the_coupling_eV": 2.78, "r²SCAN_gap_with_the_coupling_eV": 2.71, "valence_top_at": "Γ", "conduction_bottom_at": "Γ", "valence_split_off_energy_eV": 0.15, "valence_spin_splitting_meV": 0, "valence_spin_splitting_coefficient_α_eV_Å": 0, "conduction_spin_splitting_meV": 0, "conduction_spin_splitting_coefficient_α_eV_Å": 0}, "structure": {"cell": {"a": 10.428}, "sites": [["Mg", "24d", 0, 0.25, 0.25], ["Hf", "4a", 0, 0, 0], ["S", "8c", 0.25, 0.25, 0.25], ["S", "24e", 0.2441, 0, 0]], "relaxed_in": "r²SCAN", "starting_structure": "a calculated one, made by putting other elements into a structure from the Materials Project or the Crystallography Open Database and relaxing it with the learned potential PET-OMat"}, "ground_state": {"method": "r²SCAN", "program": "dft", "energy_above_hull_meV_per_atom": 10, "magnetic_order": "none"}, "notes_on_the_results": {"notes": ["Without the coupling, the valence edge at Γ is a threefold level. With it, the edge there is fourfold, counting spins, and a twofold level lies 149 meV lower, which is the split-off energy.", "Without the coupling, the conduction edge isn't a threefold level that lies clear of the other bands, so it gets no split-off energy."]}, "run_times": {"this_property": ["r²SCAN+SOC single point with band energies (15 atoms, 3×3×3 k-mesh, with a search for the band edges over many further k-points): 8 s on 16 vCPUs (AMD EPYC)."]}}